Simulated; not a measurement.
{"formula": "GeO2", "space_group": "P4_2/mnm", "property": "point defect", "of": {"defect": "Ga on Ge's site"}, "method": {"name": "HSE06 supercell at one k-point, with the atoms held where r²SCAN left them after a search in PBEsol, and corrected for its size", "program": "VASP 6.6.1, with our DFT code for the band gap and the permittivities, and pydefect 0.10.1 for the correction", "known_error": "Only two deep acceptors' levels were checked, which were 0.06 and 0.13 eV deeper than measured; it binds localised holes less deeply than our study in r²SCAN, by up to 2 eV in the widest gaps."}, "notes": ["Charges from +1 to −1 were calculated, in a supercell of 96 atoms whose images lie 10.5 Å apart. There, at one mean-value k-point, away from Γ, VASP relaxed six defect structures with PBEsol, and then, with r²SCAN, the best at each charge that the defect held. A relaxation stops, often at its first step in the second functional, once it is predicted to gain under 4 meV more in the first or 8 meV in the second, and that gain is counted. One that runs out of steps may have up to 50 meV left. The size correction (after Kumagai and Oba) uses a static permittivity of 10.4 to 14.1 by axis.", "Only the nearest neighbours are listed, so longer bonds may be left out.", "The remaining notes are on the crystal's structure and ground state.", "The gap in r²SCAN is typically 20 to 30% too narrow, by our tests."], "caution": "Some of these results are doubtful; see the notes after them.", "values": {"host_band_gap_eV": 3.73, "stable_charges": [0, -1], "further_charges_may_be_stable": true, "transition_levels": [{"charges": "0/-1", "above_valence_band_eV": null, "below_conduction_band_eV": null}]}, "structure": {"cell": {"a": 4.411, "c": 2.87}, "sites": [["Ge", "2a", 0, 0, 0], ["O", "4f", 0.306, 0.306, 0]], "relaxed_in": "r²SCAN", "starting_structure": "a calculated one from the Materials Project"}, "ground_state": {"method": "r²SCAN", "program": "our DFT code", "energy_above_hull_meV_per_atom": 0, "magnetic_order": "none"}, "notes_on_the_results": {"notes": ["VASP then ran HSE06 on two of the defect's structures and on the perfect cell, with the atoms held. Those are the states that were stable in r²SCAN or might become so, and the hybrid hasn't tested any other charge. The valence-band top is the perfect cell's highest level, moved by r²SCAN's step from its k-point to the true top, and the gap of 3.7 eV is HSE06's by our DFT code.", "As the Fermi level rises through the gap, the defect's charge goes from 0 to −1. (0/−1) isn't settled: at a charge of 0, the study in r²SCAN, with self-interaction taken out, traps its hole, and the hybrid binds it less than that study does, and by under 0.6 eV if at all, on a structure from that study. It isn't known whether the defect can turn positive.", "Counting from the valence-band top, the study from r²SCAN's energies, in the same gap, has (0/−1) at 0.67 eV. That study's energy at a charge of 0 isn't plain r²SCAN's, whose self-interaction tends to spread a carrier. The trapped hole's energy is taken from its orbital, as calculated in the same structure without that carrier.", "At a charge of −1, it has 6 O at 1.94 Å, where Ge had 6 O at 1.88 to 1.91 Å.", "With self-interaction taken out, the study in r²SCAN traps a hole 0.67 eV from the valence-band top, at a charge of 0. Methods can differ by half an eV or more on such a carrier, even on one structure.", "These further numbers aren't settled. A state at a charge of 0 isn't counted, since a carrier is bound less than in r²SCAN with its self-interaction taken out. If it is counted, then by HSE06's own states, at 0 and −1, (0/−1) lies 0.25 eV above the valence-band top.", "No starting structure put a second hole into the first one's distortion, so a state with two may lie lower than any here, which would deepen its level or add one.", "HSE06 often makes so wide a gap too narrow, by a few tenths of an eV or, in the widest, by over 2 eV, so levels may lie further from one edge or both than is given, and one just inside the true gap may be missed.", "The remaining notes are on the crystal's structure and ground state.", "The crystal's relaxation began in space group Pnnm with 6 atoms in the primitive cell, and ended within 0.03 Å of the higher symmetry of space group P4_2/mnm."]}, "run_times": {"this_property": ["Our DFT code, r²SCAN single point (6 atoms, 160 k-points): 4 s on 4 vCPUs (AMD EPYC).", "Our DFT code, HSE06 single point (6 atoms, 200 k-points): 8 s on 16 vCPUs (AMD EPYC).", "Our DFT code, r²SCAN single point with band energies (6 atoms, 490 k-points, bands at 4 k-points): 6 s on 4 vCPUs (AMD EPYC).", "Our DFT code, r²SCAN DFPT Γ-point phonons, permittivity and Born charges with their ground state (6 atoms, 250 k-points, further k-points of its own for the field's response): 23 s on 4 vCPUs (AMD EPYC).", "pydefect, finite-size charge corrections, 10 runs: 2 to 4 s each on 4 vCPUs (AMD EPYC), summing to 27 s.", "Its runs, timed or not, include those on the perfect crystal, and the semilocal search for the defect's structures."]}}